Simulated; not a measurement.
{"material": "amorphous SiO₂/largely crystalline HfO₂ with an oxide layer of 50% Ge and 50% Mo", "family": "dipole layers between amorphous silica and largely crystalline hafnia", "design": {"dopant": "Mo", "codopant": "Ge", "share": 50}, "added_cations_1e14_per_cm2": {"Ge": 3.63, "Mo": 3.63}, "method": "Learned potentials made this structure. NEP89 quenched the two films, and PET-MAD relaxed them, and then, with every mass set to 25 u, melted the middle of the stack at 5000 K, held it at 3200 K for 4.5 ps, cooled it to 1400 K in 9 ps and then to 100 K, and relaxed it. r²SCAN at 500 eV (PAW, Γ point, dipole correction) then relaxed it for up to 12 steps, towards 0.12 eV/Å. Atoms tagged 0 stayed where the potentials put them, and those tagged 2 moved as one body. The undoped stacks' and crystalline oxides' values were calculated beforehand in the DFT code, with the same PAW files. A threshold shift is the vacuum step of a blank, which is the same stack with a layer of HfO₂, less this stack's.", "check_against_measurements": "This method missed its check: for six elements, differences between mean shifts were 0.32 V off, where 0.25 was allowed and predicting no change gives 0.44. That supports a large change's direction, and not its size. The other quantities are unchecked. No measured shift was compared for Ge. No measured shift was compared for Mo.", "limits": "There is no silicon channel, gate metal or fixed charge, and the layer was put at the interface by hand. The potentials have no explicit long-range electrostatics. PET-MAD's energies favour large dipoles more than r²SCAN's do, so it probably exaggerates differences between layers. The slab's free faces can set its gap. The melt's height is fixed by an assumed volume for each oxide, which the added thickness mostly repeats.", "note": "This is one small glass. Its step scatters from glass to glass by 0.6 to 1.2 V, depending on the layer, so only the mean of many is a prediction. A state's shares are as the DFT code divides it among the atoms, and another division would give other shares.", "zero_of_the_shifts": "The blank only adds HfO₂ to HfO₂, which should shift nothing, yet its vacuum step lies 0.26 ± 0.05 V from that of the stack with no layer, for an unknown cause. So the zero of these shifts is unsure by about that much, and those from the blank were mostly more negative than the measured ones.", "threshold_shift_of_all_cells_V": {"mean": -0.362, "standard_error": 0.067, "cells": 127, "mean_from_the_stack_with_no_layer": -0.097}, "r2SCAN": {"vacuum_step_hafnia_less_silica_eV": -1.337, "slab_gap_eV": 2.624, "highest_filled_state_shares": {"O": 0.96, "Si": 0.0, "Hf": 0.04, "Mo": 0.0, "Ge": 0.0}, "lowest_empty_state_shares": {"O": 0.37, "Si": 0.03, "Hf": 0.0, "Mo": 0.59, "Ge": 0.0}, "threshold_shift_V": -0.569, "largest_force_left_eV_per_angstrom": 0.092, "dopants": {"Ge": {"effective_coordination_number": 4.33, "oxygen_bond_angstrom": 1.779, "share_of_its_oxygens_on_Si": 0.31, "share_of_its_oxygens_on_Hf": 0.44}, "Mo": {"effective_coordination_number": 4.45, "oxygen_bond_angstrom": 1.821, "share_of_its_oxygens_on_Si": 0.37, "share_of_its_oxygens_on_Hf": 0.21}}, "Si_O_Si_bridges": 40, "oxygens_on_one_Si": 16, "O_O_bonds": 0}, "structure_from_the_learned_potentials": {"cell_angstrom": [10.5, 10.5, 30.0], "elements": "O O O O O Si O Si O O O O Si O Si O Si O Si O O O O Si O Si Si Si O Si O O O Si O Si Si O Si Si O O Si O O Si O Si O O O O O O O Si Si O O O O Si O O O O O O Si O O Si O Hf O O O O Hf Hf O O Hf O O Hf O O Hf O Hf O O O O O Hf O Hf O O O O O O O Hf O O O Hf Hf Hf O O Hf O Hf Hf O O O Hf Hf Hf O O O O O O Hf Hf Hf O O Hf O O O O O O Hf O Mo O Mo Ge O O Mo O O Ge Ge O O O Ge O O O Mo O O O O O O O O", "tags": "0001011101010110011000000001011011100000001011011100110001011111101111011222212112112211212122221211222212212112211212122211112221121112111112121111111111111111111111111111", "positions_angstrom": [[1.98, 3.914, 7.872], [7.871, 2.614, 7.989], [5.545, 5.747, 6.494], [4.274, 6.76, 8.84], [4.013, 0.08, 5.913], [1.387, 1.544, 11.692], [3.472, 4.812, 10.438], [1.999, 4.517, 10.976], [9.98, 6.447, 5.112], [3.777, 8.738, 14.891], [4.756, 4.007, 8.261], [1.439, 8.757, 13.649], [0.583, 4.335, 8.601], [7.344, 3.234, 13.81], [10.391, 8.328, 13.341], [0.914, 9.46, 8.851], [7.845, 2.907, 6.374], [1.688, 2.941, 10.972], [2.301, 10.172, 9.392], [8.814, 4.104, 5.853], [8.344, 1.584, 5.539], [6.611, 7.559, 8.171], [1.002, 4.284, 5.458], [5.262, 9.753, 6.53], [1.362, 9.98, 6.337], [8.335, 0.04, 6.061], [10.143, 5.045, 5.952], [2.233, 1.784, 14.791], [5.351, 8.254, 5.906], [3.587, 4.45, 18.312], [2.149, 0.447, 10.792], [2.798, 0.661, 8.165], [8.12, 6.696, 10.086], [7.261, 7.976, 9.619], [2.115, 0.27, 15.334], [9.176, 7.733, 5.75], [5.084, 4.227, 6.692], [10.095, 8.07, 7.047], [2.203, 3.553, 6.283], [0.196, 9.522, 7.402], [6.27, 3.27, 6.124], [4.989, 9.603, 8.116], [2.183, 9.176, 15.031], [9.394, 0.018, 7.316], [8.464, 1.361, 10.069], [4.597, 5.227, 9.377], [2.123, 1.965, 5.978], [1.276, 4.416, 16.258], [1.382, 2.852, 15.711], [5.992, 5.213, 10.178], [6.756, 10.362, 6.401], [8.835, 9.25, 5.132], [10.169, 6.739, 13.145], [9.191, 1.078, 14.247], [10.26, 2.956, 8.774], [2.582, 0.539, 6.566], [6.294, 7.138, 6.623], [3.261, 8.94, 9.79], [7.734, 7.048, 5.942], [3.588, 2.921, 18.887], [8.352, 4.025, 10.204], [7.512, 5.316, 10.675], [9.028, 9.323, 19.2], [1.816, 5.14, 12.433], [1.819, 1.728, 13.235], [10.331, 5.324, 7.554], [5.455, 6.622, 13.701], [0.889, 5.137, 9.957], [8.746, 2.745, 9.305], [8.675, 10.28, 16.843], [3.7, 4.014, 5.875], [4.638, 8.357, 9.199], [7.348, 5.538, 15.104], [1.826, 7.344, 23.361], [5.324, 0.662, 24.888], [0.076, 0.975, 23.062], [5.323, 3.469, 24.826], [1.87, 2.621, 21.075], [8.827, 2.094, 23.356], [7.9, 10.119, 14.835], [7.614, 2.014, 18.866], [1.824, 0.662, 24.883], [3.929, 3.49, 20.831], [7.365, 6.916, 18.962], [5.327, 8.722, 24.834], [5.327, 7.346, 23.365], [0.023, 4.859, 17.172], [3.049, 5.168, 19.745], [3.577, 10.01, 24.46], [1.579, 7.524, 21.209], [0.078, 10.012, 24.458], [1.449, 8.47, 16.268], [3.575, 0.976, 23.068], [8.826, 5.909, 24.886], [5.321, 5.908, 24.888], [7.08, 8.754, 22.883], [9.22, 1.605, 17.79], [0.076, 6.228, 23.066], [7.395, 8.752, 18.082], [5.398, 7.385, 21.217], [1.824, 5.908, 24.881], [3.575, 6.229, 23.066], [1.822, 3.469, 24.821], [7.075, 6.23, 23.073], [0.453, 7.647, 18.907], [3.569, 3.498, 22.871], [0.073, 4.758, 24.45], [0.552, 0.37, 17.911], [0.075, 8.749, 22.88], [8.898, 2.321, 21.288], [10.389, 3.647, 20.743], [3.572, 4.758, 24.452], [5.324, 2.094, 23.359], [5.795, 9.274, 19.081], [6.456, 1.108, 14.976], [7.077, 10.012, 24.464], [5.344, 2.139, 21.19], [1.824, 2.094, 23.352], [6.999, 6.263, 20.767], [1.829, 8.72, 24.83], [8.824, 3.47, 24.825], [0.071, 3.5, 22.868], [10.395, 9.002, 17.344], [4.248, 8.845, 20.164], [10.284, 8.661, 20.714], [0.047, 2.561, 19.097], [7.074, 3.503, 22.873], [7.076, 0.979, 23.074], [8.827, 8.721, 24.838], [7.827, 4.751, 17.646], [6.632, 8.926, 16.163], [7.074, 4.759, 24.457], [7.159, 2.961, 20.523], [1.644, 1.06, 19.543], [8.776, 7.33, 21.256], [8.83, 0.663, 24.885], [9.388, 5.91, 18.391], [0.597, 10.436, 20.667], [5.77, 4.577, 20.63], [3.269, 0.034, 19.856], [9.011, 2.766, 16.259], [3.584, 8.752, 22.878], [9.027, 7.498, 17.174], [8.827, 7.348, 23.366], [7.596, 5.498, 12.264], [5.448, 7.968, 14.857], [0.479, 5.397, 19.827], [8.956, 10.396, 11.135], [6.6, 5.027, 13.578], [3.793, 2.206, 14.904], [9.443, 8.856, 14.531], [5.446, 2.275, 14.032], [1.351, 5.45, 15.029], [5.056, 5.024, 18.056], [0.488, 5.274, 13.541], [1.875, 6.635, 19.708], [5.193, 1.433, 12.611], [10.335, 1.086, 11.655], [2.617, 4.736, 17.102], [8.919, 2.754, 14.503], [9.986, 3.848, 13.616], [6.454, 8.976, 13.784], [9.967, 9.015, 11.906], [6.384, 5.06, 16.677], [5.843, 3.574, 16.04], [3.176, 7.648, 19.054], [5.833, 8.33, 10.333], [8.504, 4.671, 20.227], [8.257, 9.244, 9.792], [5.46, 6.743, 16.291], [5.149, 4.06, 13.379], [7.785, 0.003, 12.332]]}, "structure_after_r2SCAN": {"cell_angstrom": [10.5, 10.5, 30.0], "elements": "O O O O O Si O Si O O O O Si O Si O Si O Si O O O O Si O Si Si Si O Si O O O Si O Si Si O Si Si O O Si O O Si O Si O O O O O O O Si Si O O O O Si O O O O O O Si O O Si O Hf O O O O Hf Hf O O Hf O O Hf O O Hf O Hf O O O O O Hf O Hf O O O O O O O Hf O O O Hf Hf Hf O O Hf O Hf Hf O O O Hf Hf Hf O O O O O O Hf Hf Hf O O Hf O O O O O O Hf O Mo O Mo Ge O O Mo O O Ge Ge O O O Ge O O O Mo O O O O O O O O", "tags": "0001011101010110011000000001011011100000001011011100110001011111101111011222212112112211212122221211222212212112211212122211112221121112111112121111111111111111111111111111", "positions_angstrom": [[1.98, 3.914, 7.872], [7.871, 2.614, 7.989], [5.545, 5.747, 6.494], [4.293, 6.73, 8.878], [4.013, 0.08, 5.913], [1.408, 1.48, 11.722], [3.43, 4.76, 10.453], [1.962, 4.458, 11.002], [9.98, 6.447, 5.112], [3.773, 8.594, 15.036], [4.756, 4.007, 8.261], [1.444, 8.54, 13.732], [0.583, 4.335, 8.601], [7.324, 3.074, 13.896], [10.386, 8.186, 13.363], [0.914, 9.46, 8.851], [7.845, 2.907, 6.374], [1.633, 2.885, 10.987], [2.312, 10.156, 9.385], [8.814, 4.104, 5.853], [8.344, 1.584, 5.539], [6.611, 7.559, 8.171], [1.002, 4.284, 5.458], [5.262, 9.753, 6.53], [1.362, 9.98, 6.337], [8.335, 0.04, 6.061], [10.143, 5.045, 5.952], [2.223, 1.645, 14.829], [5.351, 8.254, 5.906], [3.555, 4.261, 18.428], [2.182, 0.414, 10.796], [2.798, 0.661, 8.165], [8.045, 6.624, 10.16], [7.26, 7.93, 9.641], [2.038, 0.121, 15.324], [9.176, 7.733, 5.75], [5.084, 4.227, 6.692], [10.095, 8.07, 7.047], [2.203, 3.553, 6.283], [0.196, 9.522, 7.402], [6.27, 3.27, 6.124], [4.989, 9.603, 8.116], [2.173, 9.017, 15.102], [9.394, 0.018, 7.316], [8.552, 1.299, 10.082], [4.573, 5.189, 9.411], [2.123, 1.965, 5.978], [1.256, 4.256, 16.33], [1.348, 2.704, 15.742], [5.94, 5.13, 10.255], [6.756, 10.362, 6.401], [8.835, 9.25, 5.132], [10.142, 6.596, 13.186], [9.172, 0.952, 14.344], [10.26, 2.956, 8.774], [2.582, 0.539, 6.566], [6.294, 7.138, 6.623], [3.258, 8.91, 9.76], [7.734, 7.048, 5.942], [3.57, 2.752, 19.06], [8.316, 3.957, 10.24], [7.459, 5.228, 10.743], [9.06, 9.184, 19.332], [1.774, 5.022, 12.484], [1.893, 1.675, 13.252], [10.331, 5.324, 7.554], [5.495, 6.484, 13.871], [0.874, 5.107, 9.976], [8.752, 2.704, 9.314], [8.737, 10.135, 16.957], [3.7, 4.014, 5.875], [4.651, 8.343, 9.197], [7.356, 5.315, 15.231], [1.864, 7.234, 23.517], [5.362, 0.551, 25.045], [0.114, 0.864, 23.219], [5.36, 3.358, 24.983], [1.886, 2.492, 21.243], [8.865, 1.984, 23.512], [7.927, 9.978, 14.95], [7.688, 1.88, 19.021], [1.862, 0.551, 25.04], [3.978, 3.387, 20.987], [7.42, 6.781, 19.123], [5.365, 8.611, 24.991], [5.365, 7.235, 23.522], [0.023, 4.7, 17.271], [3.032, 5.012, 19.85], [3.615, 9.9, 24.617], [1.609, 7.379, 21.357], [0.115, 9.902, 24.615], [1.456, 8.348, 16.37], [3.613, 0.865, 23.225], [8.864, 5.799, 25.042], [5.359, 5.797, 25.045], [7.118, 8.643, 23.04], [9.272, 1.474, 17.918], [0.113, 6.117, 23.223], [7.439, 8.599, 18.214], [5.444, 7.264, 21.368], [1.862, 5.798, 25.038], [3.613, 6.118, 23.222], [1.86, 3.358, 24.978], [7.113, 6.119, 23.23], [0.505, 7.541, 19.052], [3.607, 3.388, 23.028], [0.111, 4.647, 24.607], [0.604, 0.239, 18.058], [0.113, 8.638, 23.037], [8.935, 2.203, 21.442], [10.432, 3.507, 20.89], [3.61, 4.648, 24.609], [5.362, 1.984, 23.516], [5.828, 9.114, 19.196], [6.459, 0.948, 15.054], [7.115, 9.901, 24.621], [5.38, 2.029, 21.339], [1.862, 1.983, 23.509], [7.048, 6.139, 20.927], [1.867, 8.609, 24.986], [8.862, 3.36, 24.981], [0.108, 3.389, 23.024], [10.44, 8.878, 17.492], [4.296, 8.69, 20.291], [10.323, 8.539, 20.86], [0.083, 2.436, 19.236], [7.112, 3.392, 23.03], [7.114, 0.869, 23.231], [8.865, 8.61, 24.994], [7.824, 4.604, 17.8], [6.661, 8.797, 16.288], [7.112, 4.649, 24.614], [7.205, 2.838, 20.664], [1.697, 0.933, 19.693], [8.817, 7.217, 21.417], [8.868, 0.552, 25.042], [9.398, 5.762, 18.504], [0.625, 10.32, 20.804], [5.792, 4.464, 20.781], [3.295, -0.128, 20.039], [9.004, 2.615, 16.373], [3.622, 8.642, 23.035], [9.07, 7.359, 17.303], [8.865, 7.237, 23.522], [7.534, 5.363, 12.342], [5.469, 7.849, 15.009], [0.476, 5.271, 19.946], [9.0, 10.307, 11.158], [6.586, 4.875, 13.691], [3.787, 2.018, 15.038], [9.417, 8.717, 14.535], [5.427, 2.117, 14.14], [1.33, 5.308, 15.111], [5.024, 4.84, 18.154], [0.468, 5.144, 13.617], [1.89, 6.506, 19.839], [5.14, 1.298, 12.713], [10.373, 0.975, 11.75], [2.602, 4.503, 17.196], [8.897, 2.625, 14.615], [9.942, 3.737, 13.72], [6.448, 8.857, 13.917], [10.004, 8.906, 11.935], [6.383, 4.878, 16.807], [5.855, 3.385, 16.172], [3.217, 7.495, 19.199], [5.84, 8.332, 10.336], [8.523, 4.539, 20.395], [8.308, 9.162, 9.798], [5.544, 6.609, 16.444], [5.12, 3.921, 13.54], [7.809, -0.106, 12.336]]}, "run_times": ["melt and quench of 2 cells with the learned potential PET-MAD, 64 runs (172 atoms): 2,213 to 8,244 s each on 4 vCPUs (AMD EPYC, Intel Xeon).", "r²SCAN relaxation, 128 runs (172 atoms): 115 to 1,035 s each on 16 vCPUs (AMD EPYC, Intel Xeon).", "HSE06 single point, 4 runs (172 atoms): 483 to 725 s each on 16 vCPUs (AMD EPYC, Intel Xeon)."]}